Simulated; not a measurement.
{"guest": "Nb", "face": "Al₃Sc(111)", "about": "Nb in place of Sc, from the face inwards. That bears on whether it gathers at the face of a growing film of Al3Sc, or is buried in it. The face was cut from the crystal with a = 4.09 Å, with Al and Sc outermost.", "method": "Plane-wave PAW DFT in VASP 6.6.1, with its usual datasets at 450 eV. rev-vdW-DF2 made the structures, from the proposals of the learned potential PET-MAD. RPBE, BEEF-vdW and r²SCAN+rVV10 are single points on those, with all lengths scaled to each one's own lattice. The face is an ideal one, in a small cell with no other defect, and energies are electronic unless they say otherwise. The slab is Al54Sc18, 12.0 Å thick with its lowest 24 atoms held, in a cell of 0.87 nm² by 25.3 Å. Its k-mesh is 2×2 shifted for structures and 4×4 shifted for energies, which are extrapolated from a Gaussian smearing of 0.2 eV, and have a dipole correction. The slab's runs have no spin, and each state was tested for a magnet from one start in rev-vdW-DF2. Against rev-vdW-DF2's, lengths are +1.1% in RPBE, +0.1% in BEEF-vdW, -0.3% in r²SCAN+rVV10. The guest is counted from solid Nb, and the atom that it replaces from solid Sc, which needn't be in equilibrium with this compound.", "search": "One Sc atom was replaced in each of 3 of its planes. At each site, PET-MAD relaxed 32 starts up to 1.5 Å off the site, and DFT the lowest one or two that stayed within 2.4 Å of it and left the other atoms on theirs. Any structure in which whole planes of the film had slid was set aside, even if lower, since these values are for the unfaulted film. The guest may be lower between the atoms, on top of the face, or where a neighbour has filled the site, none of which is sought here, and nor is any barrier.", "known_errors": ["Our check against measurements, mostly quoted ones, had only lone atoms in pure metals, with no halogen and only two on a lattice site. It added the interstitials' zero-point energies. For the deepest H's energy against the enthalpy of solution in the bulk, in 14 cases (H), rev-vdW-DF2 was off by a mean 0.11 eV (24% of their mean size), and by 21% in the changes between them, which met our mark. The first figure is 42% in RPBE, 52% in BEEF-vdW and 23% in r²SCAN+rVV10. For the face's state against the deepest, beside the enthalpy of segregation, in 15 cases (C, S, Si and H), rev-vdW-DF2 was off by a mean 0.29 eV (23% of their mean size), and by 56% in the changes between them, which missed our mark. The first figure is 25% in RPBE, 25% in BEEF-vdW and 30% in r²SCAN+rVV10. Those on a lattice site were off by 0.70 eV (50%) and 0.75 eV (79%), against measurements that we had marked beforehand as weak.", "In random samples, the differences between a case's states and tops moved by a mean 0.01 eV (1% of their mean size) and at most 0.10 eV, in 174 cases, with two more k-points each way in rev-vdW-DF2. Lone atoms' formation energies then moved by a mean 0.01 eV (1% of their mean size) and at most 0.14 eV, in 171 cases. The Bader charges' grid wasn't tested.", "Our DFT code, a second code with its own datasets, differed on the energies between states and tops by a mean 0.02 eV (1% of their mean size) and at most 0.14 eV, in 122 cases, and in r²SCAN+rVV10 by a mean 0.02 eV (1% of their mean size) and at most 0.15 eV, in 122 cases. It didn't repeat the formation energies.", "On lattice sites, a larger slab moved those differences in rev-vdW-DF2 by a mean 0.11 eV (13% of their mean size) and at most 0.53 eV, in 18 cases, and the formation energies by a mean 0.09 eV (5% of their mean size) and at most 0.59 eV, in 20 cases.", "Between the atoms, a larger slab moved those differences in rev-vdW-DF2 by a mean 0.08 eV (4% of their mean size) and at most 0.37 eV, in 9 cases, and the formation energies by a mean 0.05 eV (4% of their mean size) and at most 0.20 eV, in 9 cases.", "With three times the starts, on the same potential, 1 of 119 states and 1 of 15 tops were new or over 0.05 eV lower."], "sites": [{"site_under_the_outermost_atoms_Å": 0.2, "the_guest_lies": "in the site", "formation_energy_eV": {"rev-vdW-DF2": 0.26, "RPBE": 0.17, "BEEF-vdW": 0.17, "r²SCAN+rVV10": 0.11, "range": "0.15 eV, 85% of their mean size", "signs": "agree"}, "energy_over_that_at_4.9_Å_eV": {"rev-vdW-DF2": -0.34, "RPBE": -0.3, "BEEF-vdW": -0.3, "r²SCAN+rVV10": -0.36, "range": "0.06 eV, 18% of their mean size", "signs": "agree"}, "in_rev-vdW-DF2": {"move_off_the_site_Å": 0.23, "height_over_the_clean_face's_outermost_atoms_Å": -0.47, "nearest_neighbours_Å": {"Al": [2.69, 2.69, 2.69, 2.87, 2.87, 2.88, 2.88, 2.88, 2.88]}, "bader_charge_e": -0.39, "largest_move_of_a_film_atom_Å": 0.06, "it_and_its_neighbours_Å": "Nb 0.00 0.00 -0.47; Al -0.85 -1.47 -2.56; Al -0.85 1.46 -2.56; Al 1.69 -0.01 -2.56; Al -0.02 2.84 -0.03; Al 2.47 1.40 -0.03; Al 2.47 -1.40 -0.01; Al -2.45 1.44 -0.01; Al -2.46 -1.43 -0.02; Al -0.01 -2.84 -0.02"}}, {"site_under_the_outermost_atoms_Å": 2.6, "the_guest_lies": "in the site", "formation_energy_eV": {"rev-vdW-DF2": 0.41, "RPBE": 0.28, "BEEF-vdW": 0.28, "r²SCAN+rVV10": 0.27, "range": "0.14 eV, 45% of their mean size", "signs": "agree"}, "energy_over_that_at_4.9_Å_eV": {"rev-vdW-DF2": -0.19, "RPBE": -0.19, "BEEF-vdW": -0.18, "r²SCAN+rVV10": -0.2, "range": "0.02 eV, 11% of their mean size", "signs": "agree"}, "in_rev-vdW-DF2": {"move_off_the_site_Å": 0.14, "height_over_the_clean_face's_outermost_atoms_Å": -2.73, "nearest_neighbours_Å": {"Al": [2.76, 2.76, 2.77, 2.86, 2.86, 2.86, 2.86, 2.87, 2.87, 3.1, 3.1, 3.13]}, "bader_charge_e": -0.29, "largest_move_of_a_film_atom_Å": 0.09, "it_and_its_neighbours_Å": "Nb 0.00 0.00 -2.73; Al -0.83 1.44 -4.94; Al 1.66 0.00 -4.94; Al -0.83 -1.44 -4.94; Al -2.48 1.41 -2.53; Al 2.46 -1.44 -2.53; Al -2.49 -1.40 -2.53; Al 0.03 -2.85 -2.53; Al 0.03 2.86 -2.53; Al 2.46 1.46 -2.53; Al 0.81 -1.39 -0.08; Al -1.61 0.01 -0.08; Al 0.82 1.42 -0.06"}}, {"site_under_the_outermost_atoms_Å": 4.9, "the_guest_lies": "in the site", "formation_energy_eV": {"rev-vdW-DF2": 0.6, "RPBE": 0.47, "BEEF-vdW": 0.47, "r²SCAN+rVV10": 0.47, "range": "0.13 eV, 26% of their mean size", "signs": "agree"}, "in_rev-vdW-DF2": {"move_off_the_site_Å": 0.02, "height_over_the_clean_face's_outermost_atoms_Å": -4.94, "nearest_neighbours_Å": {"Al": [2.87, 2.87, 2.87, 2.87, 2.87, 2.87, 2.88, 2.88, 2.88, 2.88, 2.88, 2.88]}, "bader_charge_e": -0.19, "largest_move_of_a_film_atom_Å": 0.06, "it_and_its_neighbours_Å": "Nb 0.00 0.00 -4.94; Al 2.48 1.44 -4.94; Al 0.00 2.87 -4.94; Al 2.48 -1.44 -4.94; Al 0.00 -2.87 -4.95; Al -2.49 1.43 -4.94; Al -2.49 -1.44 -4.95; Al -0.83 -1.44 -7.29; Al -0.83 1.44 -7.29; Al 1.66 0.00 -7.29; Al -1.63 0.00 -2.57; Al 0.82 -1.41 -2.57; Al 0.82 1.42 -2.57"}}], "doubts": ["Some of these results are doubtful; see the notes after them."], "notes_on_the_results": {"doubts": ["The state at 0.2 Å may be a magnet, as its test with spin gave no usable energy."]}, "run_times": ["rev-vdW-DF2 single points on a crystal at several volumes in VASP, 3 runs (1 to 4 atoms): 382 to 442 s each on 16 vCPUs (AMD EPYC).", "RPBE single points on a crystal at several volumes in VASP, 3 runs (1 to 4 atoms): 25 to 56 s each on 16 vCPUs (AMD EPYC, Intel Xeon).", "BEEF-vdW single points on a crystal at several volumes in VASP, 3 runs (1 to 4 atoms): 380 to 589 s each on 16 vCPUs (AMD EPYC).", "r²SCAN+rVV10 single points on a crystal at several volumes in VASP, 3 runs (1 to 4 atoms): 96 to 231 s each on 16 vCPUs (AMD EPYC).", "a search with the learned potential PET-MAD, 4 runs (72 atoms): 52 to 69 s each on 16 vCPUs (AMD EPYC, Intel Xeon).", "rev-vdW-DF2 relaxation of a slab in VASP, with the learned potential PET-MAD choosing the steps, 5 runs (72 atoms): 397 to 1,001 s each on 16 vCPUs (AMD EPYC, Intel Xeon).", "rev-vdW-DF2 single point on a slab in VASP, with Bader's charges by critic2, 4 runs (72 atoms): 544 to 718 s each on 16 vCPUs (AMD EPYC, Intel Xeon).", "RPBE, BEEF-vdW and r²SCAN+rVV10 single points on a slab in VASP, 4 runs (72 atoms): 2,708 to 4,781 s each on 16 vCPUs (AMD EPYC, Intel Xeon).", "rev-vdW-DF2 test for spin in VASP, 4 runs (72 atoms): 769 to 2,762 s each on 16 vCPUs (AMD EPYC, Intel Xeon)."]}